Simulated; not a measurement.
{"formula": "Hf2NiPt5", "space_group": "Pbam", "property": "electric field gradients and quadrupole couplings", "method": {"name": "r²SCAN", "program": "our DFT code", "known_error": "In our tests on 74 crystals, 83 quadrupole couplings of various elements lay typically 10% from the measured ones, and within 25% four times in five, though small ones can be far off."}, "notes": ["The gradients are for atoms at rest. Vzz is the tensor's principal value of largest size. A coupling is the size of eQVzz/h, for the isotope's tabulated quadrupole moment Q (Stone, IAEA, INDC(NDS)-0833, 2021). A site's number counts its element's sites in the structure's order.", "Spin–orbit coupling is left out, which can move the gradients at and beside Hf and Pt. In our tests it moved some heavy elements' by next to nothing, and Bi's in Bi₂Se₃ by over half.", "The gradient at Ni is less sure than the known error says. In our repeats of gradients over 0.3 × 10²¹ V/m² that passed our other checks, our DFT code's and VASP's sizes differed by over a quarter at 17 of 48 sites of Ni and 12 of 44 of Ir, against 4% of all others."], "caution": "Some of these results are doubtful; see the notes after them.", "values": {"sites": {"Hf": {"Vzz_1e21_V_per_m2": -3.37, "asymmetry": 0.15, "Vzz_axis": "at 45° to its shortest bond (to Pt)", "isotope": "177Hf", "quadrupole_coupling_size_MHz": 275, "highest_NQR_line_MHz": 58.7}, "Ni": {"Vzz_1e21_V_per_m2": -2.22, "asymmetry": 0.11, "isotope": "61Ni", "quadrupole_coupling_size_MHz": 8.71, "highest_NQR_line_MHz": 4.36}, "Pt1": {"Vzz_1e21_V_per_m2": null}, "Pt2": {"Vzz_1e21_V_per_m2": null}, "Pt3": {"Vzz_1e21_V_per_m2": null}}}, "structure": {"cell": {"a": 5.606, "b": 11.207, "c": 3.965}, "sites": [["Hf", "4g", 0.2478, 0.1227, 0], ["Ni", "2b", 0, 0, 0.5], ["Pt", "2d", 0, 0.5, 0.5], ["Pt", "4g", 0.2415, 0.8793, 0], ["Pt", "4h", 0.0048, 0.2473, 0.5]], "relaxed_in": "r²SCAN", "starting_structure": "a calculated one from the Alexandria database"}, "ground_state": {"method": "r²SCAN", "program": "our DFT code", "energy_above_hull_meV_per_atom": 3, "magnetic_order": "none"}, "notes_on_the_results": {"notes": ["In 10²¹ V/m², Vzz comes out as −10.3 (asymmetry 0.97) at Pt1, −10.0 (asymmetry 0.58) at Pt2 and −9.5 (asymmetry 0.04) at Pt3. That isn't given as a value, since this run lacks the harder PAW data that we use for that element.", "Among the atoms of Hf, Vzz lies along 2 different directions.", "At Ni, a coarser mesh of k-points may change the gradient by up to a quarter, or by 0.04 × 10²¹ V/m² where it is small.", "Where the asymmetry is near 1, Vzz's sign and axis say little."]}, "run_times": {"this_property": ["Our DFT code, r²SCAN single point with electric field gradients, 2 runs (16 atoms): 25 s (704 k-points) and 37 s (378 k-points) on 16 vCPUs."]}}